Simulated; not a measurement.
{"formula": "Mg3MoN4", "space_group": "Pmn2_1", "property": "elastic stiffness", "method": {"name": "r²SCAN, from the stresses under strains of about 1% with the atoms relaxed, at 0 K", "program": "dft", "known_error": "In our tests of r²SCAN on semiconductors and insulators without moments, the bulk modulus was typically 6% from the measured one (167 crystals), and the shear modulus 4%, mostly too high (57)."}, "notes": ["The constants are the independent ones, in Voigt's notation, with x along a and y in the plane of a and b.", "The first three moduli are a polycrystal's, as Hill's means of Reuss's and Voigt's bounds, and they give the sound speeds and the Debye temperature. The hydrostatic bulk modulus is a single crystal's, in the limit of zero pressure. The minimum conductivity is Cahill's estimate of what vibrations alone would carry in the same solid fully disordered, at high temperature, and isn't the crystal's.", "An elastically stable crystal can still have unstable vibrations.", "The remaining notes are on the crystal's structure and ground state.", "The gap in r²SCAN is typically 20 to 30% too narrow, by our tests."], "caution": "The crystal's structure or ground state is in some doubt; see the notes after the results.", "values": {"bulk_modulus_GPa": 128, "shear_modulus_GPa": 59.5, "young_modulus_GPa": 154, "poisson_ratio": 0.3, "elastically_stable": true, "elastic_constants_GPa": {"C11": 224, "C12": 102, "C13": 92.4, "C22": 222, "C23": 91.8, "C33": 157, "C44": 67.2, "C55": 71.3, "C66": 58.3}, "density_g_per_cm3": 3.65, "hydrostatic_bulk_modulus_GPa": 126, "bulk_modulus_bounds_GPa": [126, 131], "shear_modulus_bounds_GPa": [58.4, 60.5], "universal_anisotropy_index": 0.22, "bulk_over_shear_modulus": 2.16, "young_moduli_along_x_y_z_GPa": [156, 155, 105], "linear_compressibilities_along_x_y_z_per_TPa": [1.88, 1.93, 4.14], "longitudinal_sound_speed_km_per_s": 7.54, "transverse_sound_speed_km_per_s": 4.03, "mean_sound_speed_km_per_s": 4.51, "debye_temperature_K": 574, "minimum_lattice_thermal_conductivity_W_per_m_K": 1.6}, "structure": {"cell": {"a": 6.727, "b": 5.816, "c": 5.227}, "sites": [["Mg", "2a", 0, 0.1612, 0], ["Mg", "4b", 0.2476, 0.3309, 0.4993], ["Mo", "2a", 0, 0.8293, 0.4905], ["N", "2a", 0, 0.1351, 0.5967], ["N", "2a", 0, 0.8266, 0.1379], ["N", "4b", 0.2306, 0.6774, 0.5974]], "relaxed_in": "r²SCAN", "starting_structure": "a calculated one from the Materials Project"}, "ground_state": {"method": "r²SCAN", "program": "dft", "energy_above_hull_meV_per_atom": 0, "magnetic_order": "none"}, "notes_on_the_results": {"notes": ["The remaining notes are on the crystal's structure and ground state.", "Learned potentials relaxed some other structures of this formula and put them higher, and DFT didn't calculate them, so one may still be lower."]}, "run_times": {"this_property": ["r²SCAN relaxation in a fixed cell for the elastic constants, 7 runs (16 atoms, 96 k-points): from 11 s (2 steps) to 48 s (5 steps) on 16 vCPUs, summing to 3.6 min."]}}